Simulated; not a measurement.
{"step": "Ta(NH)Cl5* → Ta(HCl)NCl4*", "face": "ε-TaN(10-11)", "about": "Part of a network of reactions for the thermal atomic layer deposition of TaN on itself. The slab was cut from the crystal at rev-vdW-DF2's lattice (a = 5.210, c = 2.913 Å), and is 9.2 Å thick, with its lowest 58% of atoms held and N outermost. In rev-vdW-DF2 it had the lowest surface energy of 12 endings with the film's own formula, of 4 low-index faces that aren't polar, each in its smallest cell. In rev-vdW-DF2's tests of this slab with Cl, CO and an adatom, a finer k-mesh than the energies' moved an energy of adsorption by up to 0.02 eV (0.7%), a wider cell (where the site was the same) by 0.006 eV (0.3%), and more held layers by 0.03 eV (1.1%), where the percentages are of those energies' mean size. Vibrations are taken on a rigid slab, so by the reduced mass the stretch of a bond to one of its N, other than H's, can be a quarter or more too low. The film is taken to be this form of the crystal, though it may grow in another, or be amorphous.", "method": "Plane-wave PAW DFT in our DFT code. rev-vdW-DF2 made the structures and vibrations, from starts that learned potentials proposed, and r²SCAN+rVV10, optB88-vdW and RPBE are single points on those structures. optB88-vdW is close kin to rev-vdW-DF2, so their agreement shows little, and RPBE has no dispersion, so it binds large fragments too weakly. A star marks what is adsorbed. Each fragment is alone in its cell on a clean face, where a film that grows is crowded and rough. Energies are electronic, with no zero-point energy unless they say so. The slab is Ta48N48, with its lowest 56 atoms held, in a cell of 1.12 nm² by 27.5 Å, with a dipole correction. Its k-mesh is 2×2 shifted for structures and 3×3 shifted for energies, which are extrapolated from a Gaussian smearing of 0.2 eV. Each energy had a search for lower electronic states. rev-vdW-DF2's also tested for a magnet, and the other methods have spin only where it found one. Wavenumbers are with the slab held still, so by the reduced mass the stretch of a bond to one of its atoms is too low, by up to about half where that atom is much the lighter. Reactants and products are each at their lowest found, and apart, from runs that aren't among those timed here. Atoms count as bonded within 1.22 times the sum of their covalent radii plus 0.1 Å, and hollows of different stacking aren't told apart.", "search": "The learned potential PET-MAD began 36 scans and 80 guesses with the bonds half made, and refined the lowest. Another learned potential climbed from 32 copies of the lowest tops. DFT tried 1 of the lowest paths, and a lower one may exist. Moves between sites and conformers are taken to be faster than the step. One calculator jumped between all these structures, which is the likely cause of any warning on its trajectory's energy.", "known_errors": ["Against 15 barriers of small molecules on Ru, Rh, Ir and NiAl, derived from measurements (three are those of functionals that match molecular beams, one of them RPBE), the mean absolute error was 0.41 eV (46% of the mean size) in rev-vdW-DF2, 0.50 (55%) in r²SCAN+rVV10, 0.35 (39%) in optB88-vdW and 0.16 (18%) in RPBE. On average rev-vdW-DF2 put the 7 from the gas 0.56 eV (77%) too low, the 5 splittings on the surface 0.29 eV (31%) too low and the 3 recombinations 0.28 eV (22%) too high. In rev-vdW-DF2, 29 differences between them of over 0.2 eV (0.87 on average) were 58% off, and 86% had the right sign. So rev-vdW-DF2 missed our pass mark (0.2 eV and 25%, with differences under 50% off and 85% right in sign). RPBE met it. Trends between faces are barely tested. No measured case had a halogen, a precursor or a large ligand, or was on Mo or a silicide.", "In all 26 whole reactions that were checked against tabulated enthalpies (of metal halides, carbonyls and RuO₄), all four methods put the way from the gaseous precursor to the film too far uphill, by a mean 1.6 to 1.9 eV a molecule (47% to 57% of the mean size). Their spread doesn't show this error, and how it's shared among the steps is unknown.", "A random 162 steps were searched again on PET-MAD alone, about three times as hard and from another seed. In rev-vdW-DF2 its top was over 0.1 eV lower (about 14% of a typical barrier) in 24, and that much higher in 11. Only 10 of the lower ones were converged saddles that lead to the products, and those were at most 0.5 eV lower.", "As a test of the program alone, VASP made r²SCAN+rVV10 single points on the same structures for 1099 steps of smaller fragments without spin. Its barriers differed from our DFT code's by a mean 0.004 eV (0.6% of their mean size), and by at most 0.03."], "outcome": "On the lowest proposed path DFT couldn't converge this step's saddle, so the barrier is only an estimate, which may be too high or too low. The top is no stationary point: DFT relaxed it with its reacting coordinates held where PET-MAD's path was highest, and with springs on any other bond within the adsorbate that was about to part. Its distances from the slab were held too, as a first relaxation slid away from that point or was otherwise unsound. ", "reaction_energy_eV": {"rev-vdW-DF2": 1.18, "r²SCAN+rVV10": 1.21, "optB88-vdW": 1.13, "RPBE": 0.64, "range": "0.57 eV, 55% of their mean size (0.08 eV without RPBE)", "signs": "agree"}, "in_rev-vdW-DF2": {"apart": {"Ta(NH)Cl5*": "Ta to 4 Ta; Cl to 1 Ta (×3); N to 2 Ta", "Ta(HCl)NCl4*": "Ta to 1 Ta; Cl to 1 Ta (×2); N to 2 Ta"}, "at_the_top": {"bonds_to_the_slab_Å": {"Ta1–N(s)": [2.08], "Ta1–Ta(s)": [3.1, 3.21], "Cl2–Ta(s)": [2.49], "Cl5–Ta(s)": [2.41], "N7–Ta(s)": [2.06, 2.1]}, "own_bonds_Å": {"Ta1–Cl2": 2.57, "Ta1–Cl3": 2.94, "Ta1–Cl4": 2.45, "Ta1–Cl5": 2.61, "Ta1–Cl6": 2.34, "Ta1–N7": 2.03, "N7–H8": 1.06}, "bader_charge_e": -1.56, "bader_charges_e": {"Ta1": 2.31, "Cl2": -0.58, "Cl3": -0.59, "Cl4": -0.59, "Cl5": -0.57, "Cl6": -0.51, "N7": -1.47, "H8": 0.43}, "work_function_eV": {"clean": 4.28, "with_it": 5.96}, "d_band_centre_of_the_bonded_atoms_when_clean_eV": 0.9, "largest_move_of_a_slab_atom_Å": 0.17, "wavenumbers_cm-1": "94i 19 48 70 84 95 114 128 152 161 175 179 190 238 245 255 309 340 351 581 633 672 1011 2806", "structure_Å": "Ta1 0.00 0.00 1.75; Cl2 -2.49 0.62 1.69; Cl3 -0.28 2.72 2.85; Cl4 2.37 0.34 2.25; Cl5 -1.24 -2.29 1.85; Cl6 -0.13 -0.39 4.06; N7 0.03 1.58 0.47; H8 0.57 2.17 1.16; Ta(s) 0.41 0.54 -1.27; Ta(s) -0.89 -2.08 -0.52; N(s) 0.81 -1.08 0.17; Ta(s) -3.10 0.51 -0.72; Ta(s) -0.91 3.20 -0.46"}}, "notes": ["In rev-vdW-DF2, r²SCAN+rVV10, optB88-vdW the top lies below the reactants or the products, so the barrier is only the rise to the higher of those."], "run_times": ["a search for a fragment's poses with the learned potential PET-MAD (104 atoms): 1,385 s on 16 vCPUs (Intel Xeon).", "a search for a step's saddles with the learned potential PET-MAD (104 atoms): 3,638 s on 16 vCPUs (Intel Xeon).", "rev-vdW-DF2 search for a saddle and its ends in our DFT code, with the learned potential PET-MAD choosing the steps (104 atoms): 4,880 s on 16 vCPUs (Intel Xeon).", "rev-vdW-DF2 relaxation of a slab in our DFT code (96 atoms): 72 s on 16 vCPUs (AMD EPYC).", "rev-vdW-DF2 single point on a slab in our DFT code, with a search for lower electronic states, 3 runs (96 to 104 atoms): 88 to 674 s each on 16 vCPUs (AMD EPYC, Intel Xeon).", "r²SCAN+rVV10 single point on a slab in our DFT code, with a search for lower electronic states, 2 runs (96 to 104 atoms): 244 to 280 s each on 16 vCPUs (AMD EPYC).", "optB88-vdW single point on a slab in our DFT code, with a search for lower electronic states, 2 runs (96 to 104 atoms): 111 to 127 s each on 16 vCPUs (AMD EPYC, Intel Xeon).", "RPBE single point on a slab in our DFT code, with a search for lower electronic states, 2 runs (96 to 104 atoms): 103 to 475 s each on 16 vCPUs (Intel Xeon).", "searches for saddles and their ends with a learned potential, and not DFT (104 atoms): 37 s on one shared H100.", "rev-vdW-DF2 relaxation of a held top in our DFT code, with the learned potential PET-MAD choosing the steps (104 atoms): 517 s on 16 vCPUs (Intel Xeon).", "rev-vdW-DF2 force constants of an adsorbate by finite differences in our DFT code, 2 runs (104 atoms): 1,099 to 1,539 s each on 16 vCPUs (Intel Xeon)."]}